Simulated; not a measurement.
{"material": "amorphous SiO₂/largely crystalline HfO₂ with an oxide layer of Ho, at 10.9×10¹⁴ cations/cm²", "family": "thinner and thicker dipole layers between amorphous silica and largely crystalline hafnia", "design": {"dopant": "Ho", "codopant": null, "share": 50, "cations": 12}, "added_cations_1e14_per_cm2": {"Ho": 10.88}, "method": "Learned potentials made this structure. NEP89 quenched the two films, and PET-MAD relaxed them, and then, with every mass set to 25 u, melted the middle of the stack at 5000 K, held it at 3200 K for 4.5 ps, cooled it to 1400 K in 9 ps and then to 100 K, and relaxed it. r²SCAN in our DFT code at 500 eV (PAW, Γ point, dipole correction) then relaxed it for up to 12 steps, towards 0.12 eV/Å. Atoms tagged 0 stayed where the potentials put them, and those tagged 2 moved as one body. The undoped stacks' and crystalline oxides' values were calculated beforehand in our DFT code, with the same PAW files. A threshold shift is the vacuum step of a blank, which is the same stack with a layer of HfO₂, less this stack's. The learned potential is poor for open 4f shells, so it melted Y in place of Ho, and only the DFT relaxation tells the two apart. There Ho is trivalent, with its 4f electrons held in the core, so their levels are left out of the gap. The blank's layer has as many cations as this one. What HSE06 adds to the blank is taken from a blank with eight. No cell was tested for whether bonds still join the silica to the hafnia.", "check_against_measurements": "At this dose the method failed its check. With La, Al and Y, mean shifts from the blank were 0.37 V off, where predicting no shift gives 0.29, though the three came out in the measured order. From the stack with no layer, which wasn't the check's zero, they were 0.20 V off. The measured values were interpolated or scaled from other doses, and the other elements and quantities are unchecked at this one. No measured shift was compared for Ho.", "limits": "There is no silicon channel, gate metal or fixed charge, and the layer was put at the interface by hand. The potentials have no explicit long-range electrostatics. PET-MAD's energies favour large dipoles more than r²SCAN's do, so it probably exaggerates differences between layers. The slab's free faces can set its gap. The melt's height is fixed by an assumed volume for each oxide, which the added thickness mostly repeats.", "note": "This is one small glass. Its step scatters from glass to glass by 0.6 to 1.2 V, depending on the layer, so only the mean of many is a prediction. A state's shares are as our DFT code divides it among the atoms, and another division would give other shares.", "caution": "Some of these results are doubtful; see the notes after them.", "zero_of_the_shifts": "The blank only adds HfO₂ to HfO₂, which should shift nothing, yet its vacuum step lies 0.41 ± 0.05 V from that of the stack with no layer, for an unknown cause. So the zero of these shifts is unsure by about that much, and those from the blank were mostly more negative than the measured ones.", "threshold_shift_of_all_cells_V": {"mean": -0.715, "standard_error": 0.075, "cells": 128, "mean_from_the_stack_with_no_layer": -0.305}, "r2SCAN": {"vacuum_step_hafnia_less_silica_eV": -0.543, "slab_gap_eV": 4.141, "highest_filled_state_shares": {"O": 0.95, "Si": 0.0, "Hf": 0.05, "Ho": 0.0}, "lowest_empty_state_shares": {"O": 0.61, "Si": 0.05, "Hf": 0.04, "Ho": 0.3}, "threshold_shift_V": -1.439, "largest_force_left_eV_per_angstrom": 0.354, "dopants": {"Ho": {"effective_coordination_number": 5.18, "oxygen_bond_angstrom": 2.231, "share_of_its_oxygens_on_Si": 0.33, "share_of_its_oxygens_on_Hf": 0.47}}, "Si_O_Si_bridges": 44, "oxygens_on_one_Si": 8, "O_O_bonds": 0}, "structure_from_the_learned_potentials": {"cell_angstrom": [10.5, 10.5, 30.0], "elements": "O O O O Si O Si O O O O O Si O O Si Si Si O Si Si O O O Si O Si O O Si O O O Si O O O O O Si Si O O Si O O O O O Si Si O O O O O O Si Si O Si O O O Si Si O O Si O O Si O O Hf Hf O O O O O O O O O Hf Hf O Hf O Hf Hf Hf Hf O O Hf O Hf O O O O O O O O Hf Hf O Hf Hf Hf O O O Hf O O O O O O Hf O Hf O O O O O O Hf Hf O O O Hf O O O O Hf Hf O O O Ho O Ho O O Ho O O Ho O O O Ho O O Ho Ho O Ho O Ho Ho Ho Ho O O O", "tags": "101100001101111010111001000011101101111100010001011101000000111001010010112112121122211212111222212212111212222211222221211211111212212111122212111111111111111111111111111111", "positions_angstrom": [[4.828, 7.946, 9.818], [8.443, 6.073, 7.553], [6.203, 4.196, 11.664], [4.182, 9.898, 11.223], [9.724, 2.888, 8.034], [2.887, 0.908, 7.739], [4.263, 3.494, 6.707], [10.034, 6.24, 5.543], [0.783, 8.951, 9.891], [2.559, 1.324, 12.263], [4.219, 4.968, 6.04], [10.155, 6.596, 9.921], [3.251, 1.984, 9.056], [4.564, 5.462, 10.079], [8.35, 5.406, 12.664], [7.697, 0.242, 5.564], [1.499, 2.302, 11.506], [8.454, 5.959, 5.92], [8.333, 0.401, 11.327], [2.609, 4.416, 13.399], [4.97, 5.25, 11.626], [3.634, 6.554, 7.902], [2.22, 6.694, 5.737], [0.078, 1.565, 11.546], [1.938, 1.7, 6.652], [7.77, 4.581, 5.33], [6.352, 8.117, 5.824], [4.83, 7.526, 5.68], [7.945, 5.249, 10.011], [4.1, 0.939, 11.729], [7.513, 0.347, 13.862], [3.028, 2.708, 5.951], [8.902, 8.85, 8.757], [9.149, 5.677, 9.005], [8.655, 2.882, 6.847], [9.225, 1.9, 9.253], [6.453, 9.112, 11.909], [3.221, 3.476, 14.568], [1.942, 2.481, 9.957], [9.116, 1.726, 10.859], [7.491, 9.409, 8.207], [9.236, 10.458, 5.121], [0.541, 7.594, 7.638], [0.886, 7.46, 10.633], [6.641, 9.567, 5.092], [3.904, 3.24, 8.299], [10.012, 4.357, 8.669], [6.498, 9.845, 9.446], [6.643, 8.289, 7.407], [3.8, 6.746, 9.488], [7.761, 4.512, 11.451], [0.713, 7.601, 12.212], [7.672, 0.173, 7.198], [5.692, 8.449, 15.085], [0.144, 10.117, 7.405], [0.609, 8.67, 5.237], [5.844, 3.1, 6.536], [0.024, 8.908, 8.486], [0.727, 7.261, 6.038], [7.322, 1.73, 5.012], [7.729, 9.964, 12.519], [5.05, 1.287, 12.94], [2.343, 6.877, 10.198], [1.306, 0.767, 5.48], [0.179, 10.134, 5.775], [5.496, 9.192, 10.567], [0.671, 2.4, 7.453], [8.584, 8.696, 13.024], [3.73, 6.478, 6.304], [7.495, 7.1, 5.278], [4.294, 1.63, 10.242], [7.357, 3.101, 5.918], [10.266, 5.29, 21.373], [2.167, 1.697, 20.661], [7.383, 7.062, 24.56], [1.201, 10.472, 20.883], [1.2, 8.447, 15.921], [8.531, 1.813, 24.988], [4.013, 1.754, 16.562], [8.857, 3.564, 23.175], [7.937, 7.344, 20.408], [10.285, 8.805, 21.344], [3.281, 5.309, 24.985], [0.884, 3.56, 22.982], [0.844, 8.812, 24.94], [3.71, 8.802, 19.135], [8.892, 1.57, 19.588], [8.532, 8.811, 24.988], [5.592, 3.589, 20.644], [6.132, 3.565, 22.975], [3.15, 1.654, 18.376], [1.016, 3.398, 20.814], [2.947, 5.066, 18.577], [7.384, 3.563, 24.561], [3.287, 8.816, 24.984], [6.091, 8.814, 24.929], [4.723, 8.815, 23.455], [2.254, 10.263, 18.594], [9.975, 8.813, 23.466], [3.286, 1.813, 24.984], [4.804, 5.367, 21.376], [3.603, 3.563, 23.167], [4.694, 0.216, 19.195], [3.284, 10.2, 14.654], [1.812, 3.311, 18.772], [3.607, 7.063, 23.175], [9.918, 3.382, 19.437], [4.722, 1.815, 23.454], [7.386, 0.061, 24.561], [0.842, 1.814, 24.943], [9.974, 1.814, 23.467], [2.136, 3.561, 24.565], [5.935, 0.238, 20.762], [10.301, 0.015, 19.381], [8.856, 7.066, 23.17], [6.086, 5.314, 24.932], [2.136, 7.063, 24.565], [6.133, 7.061, 22.973], [0.885, 7.066, 22.981], [2.679, 6.99, 19.2], [3.606, 0.065, 23.168], [4.392, 5.363, 17.214], [2.348, 8.82, 20.854], [2.141, 0.062, 24.566], [3.92, 8.378, 17.153], [6.041, 6.903, 20.799], [9.294, 5.08, 17.553], [1.428, 1.754, 16.956], [4.874, 1.807, 21.412], [0.839, 5.317, 24.933], [7.097, 2.22, 20.177], [8.529, 5.315, 24.984], [4.72, 5.312, 23.457], [0.157, 3.547, 17.381], [6.09, 1.816, 24.928], [5.12, 8.857, 21.234], [1.449, 5.192, 17.184], [1.293, 6.939, 20.836], [10.449, 7.067, 19.334], [8.859, 0.063, 23.175], [0.885, 0.062, 22.985], [6.134, 0.062, 22.975], [9.12, 8.748, 19.651], [9.97, 5.316, 23.46], [2.168, 5.064, 20.633], [4.308, 3.378, 19.126], [10.137, 3.452, 15.312], [5.465, 0.389, 14.871], [10.088, 1.724, 21.328], [2.192, 1.517, 14.936], [5.465, 7.61, 19.05], [8.525, 3.076, 11.522], [8.882, 5.378, 19.687], [6.778, 5.075, 19.901], [3.695, 4.488, 12.246], [5.753, 7.072, 16.936], [9.222, 1.702, 17.514], [1.344, 3.589, 12.568], [1.903, 5.718, 13.996], [8.698, 1.736, 15.292], [10.5, 0.316, 14.965], [5.317, 6.552, 12.482], [0.413, 10.268, 17.178], [10.451, 6.88, 16.968], [9.595, 6.867, 14.891], [3.282, 8.184, 15.164], [6.611, 2.207, 15.616], [6.972, 7.054, 13.74], [10.216, 5.138, 13.835], [10.492, 8.7, 13.977], [5.156, 3.805, 15.79], [9.27, 8.713, 17.634], [7.759, 10.255, 19.98], [6.351, 5.644, 15.338]]}, "structure_after_r2SCAN": {"cell_angstrom": [10.5, 10.5, 30.0], "elements": "O O O O Si O Si O O O O O Si O O Si Si Si O Si Si O O O Si O Si O O Si O O O Si O O O O O Si Si O O Si O O O O O Si Si O O O O O O Si Si O Si O O O Si Si O O Si O O Si O O Hf Hf O O O O O O O O O Hf Hf O Hf O Hf Hf Hf Hf O O Hf O Hf O O O O O O O O Hf Hf O Hf Hf Hf O O O Hf O O O O O O Hf O Hf O O O O O O Hf Hf O O O Hf O O O O Hf Hf O O O Ho O Ho O O Ho O O Ho O O O Ho O O Ho Ho O Ho O Ho Ho Ho Ho O O O", "tags": "101100001101111010111001000011101101111100010001011101000000111001010010112112121122211212111222212212111212222211222221211211111212212111122212111111111111111111111111111111", "positions_angstrom": [[4.815, 7.811, 9.788], [8.443, 6.073, 7.553], [6.278, 4.531, 11.808], [4.28, 9.838, 11.157], [9.724, 2.888, 8.034], [2.887, 0.908, 7.739], [4.263, 3.494, 6.707], [10.034, 6.24, 5.543], [0.762, 8.905, 9.903], [2.504, 1.074, 12.112], [4.219, 4.968, 6.04], [10.062, 6.589, 9.93], [3.267, 1.957, 9.038], [4.407, 5.349, 10.185], [8.685, 5.058, 12.384], [7.697, 0.242, 5.564], [1.441, 2.108, 11.414], [8.454, 5.959, 5.92], [8.414, 0.079, 11.084], [2.611, 4.005, 13.419], [4.81, 5.222, 11.738], [3.634, 6.554, 7.902], [2.22, 6.694, 5.737], [-0.049, 1.529, 11.498], [1.938, 1.7, 6.652], [7.77, 4.581, 5.33], [6.352, 8.117, 5.824], [4.83, 7.526, 5.68], [7.874, 5.09, 9.881], [4.119, 0.85, 11.688], [7.691, -0.181, 13.586], [3.028, 2.708, 5.951], [8.897, 8.84, 8.741], [9.117, 5.65, 8.99], [8.655, 2.882, 6.847], [9.247, 1.81, 9.164], [6.517, 8.754, 11.7], [3.108, 2.921, 14.481], [1.907, 2.345, 9.891], [9.023, 1.519, 10.732], [7.491, 9.409, 8.207], [9.236, 10.458, 5.121], [0.541, 7.594, 7.638], [0.878, 7.376, 10.572], [6.641, 9.567, 5.092], [3.904, 3.24, 8.299], [10.012, 4.357, 8.669], [6.441, 9.838, 9.384], [6.643, 8.289, 7.407], [3.758, 6.642, 9.48], [7.785, 4.311, 11.3], [0.989, 7.42, 12.145], [7.672, 0.173, 7.198], [6.202, 7.935, 14.817], [0.144, 10.117, 7.405], [0.609, 8.67, 5.237], [5.844, 3.1, 6.536], [0.024, 8.908, 8.486], [0.727, 7.261, 6.038], [7.322, 1.73, 5.012], [7.901, 9.504, 12.22], [4.96, 1.19, 12.995], [2.258, 6.762, 10.02], [1.306, 0.767, 5.48], [0.179, 10.134, 5.775], [5.507, 9.067, 10.469], [0.671, 2.4, 7.453], [8.736, 8.176, 12.545], [3.73, 6.478, 6.304], [7.495, 7.1, 5.278], [4.307, 1.623, 10.24], [7.357, 3.101, 5.918], [10.605, 4.47, 20.823], [2.523, 0.886, 20.114], [7.755, 6.234, 24.02], [1.572, 9.664, 20.368], [1.492, 7.858, 15.483], [8.903, 0.984, 24.448], [4.3, 0.964, 16.063], [9.229, 2.736, 22.635], [8.264, 6.548, 19.848], [10.655, 7.983, 20.82], [3.653, 4.48, 24.445], [1.255, 2.731, 22.442], [1.216, 7.984, 24.4], [3.989, 7.991, 18.53], [9.231, 0.78, 19.122], [8.904, 7.982, 24.448], [5.965, 2.771, 20.135], [6.504, 2.736, 22.435], [3.482, 0.875, 17.925], [1.365, 2.627, 20.298], [3.353, 4.268, 18.097], [7.755, 2.734, 24.021], [3.659, 7.988, 24.444], [6.463, 7.986, 24.389], [5.095, 7.986, 22.915], [2.57, 9.472, 18.06], [10.347, 7.985, 22.926], [3.658, 0.985, 24.444], [5.154, 4.553, 20.829], [3.974, 2.734, 22.627], [5.03, -0.62, 18.64], [3.618, 9.517, 14.169], [2.194, 2.557, 18.314], [3.979, 6.235, 22.635], [10.263, 2.613, 18.911], [5.094, 0.986, 22.914], [7.758, -0.767, 24.021], [1.214, 0.986, 24.403], [10.346, 0.985, 22.927], [2.508, 2.733, 24.025], [6.269, -0.591, 20.221], [10.643, -0.764, 18.914], [9.227, 6.237, 22.63], [6.458, 4.485, 24.392], [2.508, 6.234, 24.026], [6.505, 6.233, 22.433], [1.257, 6.237, 22.441], [2.962, 6.196, 18.631], [3.978, -0.763, 22.628], [4.755, 4.506, 16.688], [2.71, 8.012, 20.302], [2.513, -0.766, 24.026], [4.15, 7.509, 16.546], [6.381, 6.096, 20.254], [9.699, 4.386, 17.01], [1.747, 1.023, 16.556], [5.221, 0.976, 20.874], [1.21, 4.489, 24.393], [7.44, 1.403, 19.68], [8.901, 4.487, 24.444], [5.092, 4.484, 22.917], [0.543, 2.834, 16.933], [6.462, 0.987, 24.388], [5.501, 8.034, 20.72], [1.821, 4.426, 16.765], [1.634, 6.146, 20.313], [10.776, 6.277, 18.827], [9.231, -0.766, 22.635], [1.257, -0.767, 22.446], [6.506, -0.766, 22.435], [9.458, 7.968, 19.153], [10.342, 4.488, 22.92], [2.53, 4.291, 20.151], [4.669, 2.555, 18.635], [10.381, 2.721, 14.925], [5.686, -0.259, 14.678], [10.465, 0.946, 20.811], [2.5, 0.798, 14.562], [5.734, 6.789, 18.508], [8.127, 2.736, 11.295], [9.227, 4.609, 19.126], [7.147, 4.259, 19.386], [3.85, 4.116, 12.399], [5.987, 6.316, 16.408], [9.521, 0.884, 17.082], [1.386, 3.417, 12.406], [1.929, 5.327, 14.005], [8.931, 1.093, 15.001], [10.718, -0.286, 14.61], [4.837, 6.534, 12.66], [0.702, 9.591, 16.754], [10.951, 6.204, 16.578], [9.691, 6.348, 14.728], [3.444, 7.482, 14.517], [6.861, 1.617, 15.312], [7.045, 6.62, 13.332], [10.225, 4.575, 13.792], [10.496, 8.166, 13.837], [5.386, 3.128, 15.09], [9.67, 7.979, 17.159], [8.104, 9.463, 19.465], [6.503, 5.024, 14.699]]}, "notes_on_the_results": {"known_limit": "Where our DFT code holds a lanthanide's 4f shell in the core, it uses pslibrary's PAW files with an added f projector. That projector was set by agreement with VASP, so a repeat in VASP isn't wholly independent. "}, "run_times": ["melt and quench of 2 cells with the learned potential PET-MAD, 64 runs (174 atoms): 2,765 to 5,926 s each on 4 vCPUs (AMD EPYC, Intel Xeon).", "r²SCAN relaxation in our DFT code, 128 runs (174 atoms): 174 to 1,104 s each on 16 vCPUs (AMD EPYC, Intel Xeon).", "HSE06 single point in our DFT code, 4 runs (174 atoms): 585 to 1,023 s each on 16 vCPUs (AMD EPYC, Intel Xeon)."]}